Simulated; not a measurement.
{"material": "amorphous Si₀.₇Ge₀.₃O₂ on Si", "family": "amorphous insulators on silicon, germanium and other cubic channels", "design": {"channel": "Si", "host": "Si", "guest": "Ge", "share": 0.3, "nitrogen": 0}, "what": "one cell of amorphous Si₀.₇Ge₀.₃O₂", "formula": "Ge12O80Si28", "method": "Quenched from the melt with the learned potential PET-MAD, which also gave the vibrations, and relaxed with its cell in r²SCAN (our DFT code). The gap with vibrations is from one snapshot, so its difference from the gap at rest is noisy. A gap is at Γ. It passes over one filled level for every 20 anions, and up to as many empty ones that are spread over fewer than ten atoms. The optical permittivity is from r²SCAN in VASP.", "check_against_measurements": {"summary": "This method failed its check, against internal photoemission from one group on 12 channels and photoemission from seven groups on silicon. Between channels, a change in the insulator's conduction edge over the channel's valence edge was 0.68 eV off (root mean square), where 0.5 was allowed and predicting no change gives 0.70. A change of insulator was 0.69 eV off for electrons, against 0.64, and 0.87 for holes, against 0.92. Without silica, both were about twice as far off as predicting no change. Against internal photoemission, the conduction edges of insulators other than silica lay 0.5 eV too low on silicon, on average, and 0.5 eV too high on germanium. Barriers for holes were 0.7 eV too high on average, and Al₂O₃'s and HfO₂'s on silicon 0.9 to 2.3 eV too high. Nine of the alloy channels weren't compared, SiGe among them. The channel's gap, which the barrier for electrons subtracts, is unchecked, as are the density, the permittivity and the bonds.", "properties": {}}, "caveats": ["By our own rule, a cell is partly crystallised if its cations' strongest Bragg peak is over half a perfect crystal's. Glassy ones have 0.15 to 0.4 of it, and some lie between.", "The hybrid's gaps of these glasses can miss those of real films by about 2 eV either way. Silica's is 9.9 eV against a measured 8.9 (Afanas'ev and Stesmans, 2000)."], "quench_ps": 13.8, "partly_crystallised": false, "density_g_cm3": 2.613, "optical_permittivity_zz": 2.227, "gap_ev": {"r2scan": 4.986, "hse06": 6.207, "dielectric_dependent_pbe0": 9.161, "dielectric_dependent_pbe0_with_vibrations": 8.908}, "cations": {"Ge": {"anions_around": 4.0, "median_bond_angstrom": 1.746}, "Si": {"anions_around": 4.0, "median_bond_angstrom": 1.617}}, "largest_force_left_ev_angstrom": 0.018, "structure_from_learned_potential": {"lattice_angstrom": [[12.348, 0.0, 0.0], [0.0, 12.348, 0.0], [0.0, 0.0, 12.348]], "sites_fractional": [["O", 0.0072, 0.5841, 0.0186], ["O", 0.0175, 0.5207, 0.4462], ["O", 0.133, 0.4131, 0.2973], ["O", 0.7668, 0.4457, 0.2061], ["Ge", 0.2325, 0.4368, 0.9409], ["O", 0.3203, 0.4154, 0.83], ["Si", 0.2281, 0.3638, 0.5748], ["O", 0.5339, 0.9998, 0.1309], ["Ge", 0.7136, 0.2409, 0.9929], ["O", 0.2788, 0.3437, 0.0369], ["O", 0.5501, 0.4502, 0.2005], ["O", 0.4458, 0.1468, 0.3993], ["Si", 0.5837, 0.3919, 0.4679], ["O", 0.9897, 0.0413, 0.0273], ["Si", 0.8789, 0.4859, 0.7234], ["O", 0.3005, 0.1969, 0.8781], ["Si", 0.5859, 0.3015, 0.7041], ["Ge", 0.0141, 0.9803, 0.6266], ["Ge", 0.351, 0.2849, 0.7803], ["Ge", 0.4689, 0.6896, 0.6568], ["O", 0.4796, 0.8698, 0.9721], ["O", 0.9929, 0.8089, 0.3232], ["Si", 0.1074, 0.184, 0.4917], ["Si", 0.0597, 0.5192, 0.3222], ["O", 0.1692, 0.1612, 0.0378], ["Si", 0.2592, 0.9301, 0.2137], ["O", 0.2026, 0.8334, 0.2832], ["O", 0.9604, 0.5042, 0.2394], ["Ge", 0.9405, 0.8287, 0.4517], ["O", 0.6984, 0.7686, 0.9818], ["O", 0.5917, 0.1686, 0.985], ["Si", 0.8908, 0.4083, 0.1843], ["O", 0.6554, 0.5792, 0.0807], ["O", 0.0452, 0.1298, 0.2091], ["O", 0.2868, 0.3881, 0.4611], ["O", 0.1676, 0.9738, 0.1308], ["Si", 0.7699, 0.0048, 0.358], ["Si", 0.2192, 0.6081, 0.6487], ["O", 0.8347, 0.9225, 0.4404], ["O", 0.6426, 0.5119, 0.4706], ["O", 0.1163, 0.7443, 0.9338], ["O", 0.6447, 0.2903, 0.411], ["Si", 0.8074, 0.2557, 0.752], ["Si", 0.8597, 0.0398, 0.011], ["O", 0.6807, 0.7197, 0.3641], ["O", 0.9709, 0.5423, 0.6511], ["O", 0.671, 0.0762, 0.4105], ["O", 0.0135, 0.1946, 0.4018], ["O", 0.3819, 0.1585, 0.0765], ["O", 0.5565, 0.7942, 0.1679], ["O", 0.2981, 0.2475, 0.2768], ["Si", 0.0927, 0.0765, 0.1003], ["O", 0.8057, 0.1515, 0.0562], ["O", 0.6923, 0.2244, 0.6935], ["O", 0.4836, 0.2411, 0.7581], ["O", 0.4779, 0.4089, 0.3937], ["O", 0.1156, 0.3021, 0.5487], ["O", 0.0449, 0.8811, 0.5337], ["O", 0.6941, 0.5886, 0.8771], ["O", 0.1256, 0.6589, 0.5713], ["Si", 0.9526, 0.1771, 0.2878], ["Si", 0.9808, 0.4707, 0.96], ["O", 0.1216, 0.6337, 0.3033], ["O", 0.5112, 0.6675, 0.9433], ["Si", 0.6379, 0.6523, 0.9745], ["O", 0.0671, 0.7524, 0.1375], ["Ge", 0.6765, 0.7964, 0.2455], ["O", 0.8614, 0.3597, 0.6946], ["O", 0.0313, 0.9929, 0.7704], ["O", 0.0933, 0.4118, 0.9228], ["O", 0.5263, 0.5703, 0.7038], ["O", 0.3591, 0.8768, 0.1481], ["O", 0.5766, 0.1974, 0.2166], ["O", 0.2268, 0.1479, 0.4464], ["O", 0.8558, 0.0887, 0.3031], ["O", 0.9084, 0.2912, 0.2407], ["Si", 0.2191, 0.6758, 0.8931], ["Si", 0.0067, 0.6077, 0.5439], ["Si", 0.4654, 0.4895, 0.2908], ["Si", 0.4821, 0.8839, 0.1039], ["O", 0.553, 0.3553, 0.5893], ["O", 0.9177, 0.4008, 0.054], ["O", 0.7058, 0.9306, 0.272], ["Ge", 0.5872, 0.6389, 0.4317], ["Si", 0.8026, 0.8077, 0.0516], ["O", 0.2461, 0.5734, 0.9727], ["Ge", 0.5188, 0.1355, 0.1019], ["O", 0.8709, 0.9778, 0.6581], ["Ge", 0.6486, 0.5305, 0.7597], ["O", 0.9189, 0.7013, 0.5107], ["O", 0.3421, 0.4738, 0.2513], ["O", 0.8366, 0.0173, 0.8828], ["Ge", 0.5812, 0.1733, 0.3578], ["Si", 0.3203, 0.1416, 0.354], ["O", 0.1916, 0.6319, 0.7737], ["Si", 0.0253, 0.7129, 0.0217], ["O", 0.2962, 0.2812, 0.6512], ["O", 0.7836, 0.278, 0.8785], ["O", 0.7674, 0.5466, 0.686], ["O", 0.6195, 0.3966, 0.7882], ["O", 0.8035, 0.9373, 0.0687], ["O", 0.9127, 0.7717, 0.9922], ["O", 0.4871, 0.6119, 0.3343], ["Si", 0.0976, 0.7566, 0.2635], ["O", 0.5403, 0.721, 0.5382], ["O", 0.3041, 0.0289, 0.2883], ["O", 0.4835, 0.7856, 0.7619], ["Si", 0.4498, 0.7714, 0.8906], ["O", 0.91, 0.4923, 0.8514], ["Si", 0.9037, 0.0363, 0.7737], ["Ge", 0.266, 0.3777, 0.3221], ["O", 0.0729, 0.0975, 0.5806], ["O", 0.3211, 0.7557, 0.8918], ["O", 0.2145, 0.4786, 0.6341], ["Si", 0.2846, 0.2142, 0.0084], ["O", 0.8981, 0.1639, 0.7458], ["O", 0.6671, 0.3635, 0.0435], ["O", 0.7878, 0.7517, 0.1698], ["O", 0.3355, 0.6629, 0.6194], ["Si", 0.6605, 0.4586, 0.1319]]}, "structure_after_r2scan": {"lattice_angstrom": [[12.177, 0.076, -0.138], [0.076, 12.365, 0.105], [-0.138, 0.105, 12.404]], "sites_fractional": [["O", 0.0103, 0.5835, 0.0231], ["O", 0.0096, 0.5238, 0.4483], ["O", 0.1296, 0.4123, 0.3099], ["O", 0.7632, 0.4419, 0.2081], ["Ge", 0.2366, 0.436, 0.9416], ["O", 0.3212, 0.4125, 0.8307], ["Si", 0.2265, 0.3618, 0.5743], ["O", 0.5442, 0.999, 0.1191], ["Ge", 0.7091, 0.2466, 0.9905], ["O", 0.2844, 0.3414, 0.0383], ["O", 0.5428, 0.4522, 0.1921], ["O", 0.4479, 0.146, 0.3998], ["Si", 0.5855, 0.3896, 0.4661], ["O", 0.9861, 0.0432, 0.0263], ["Si", 0.8787, 0.4892, 0.7267], ["O", 0.3033, 0.1942, 0.8828], ["Si", 0.5852, 0.301, 0.7027], ["Ge", 0.0155, 0.9839, 0.6306], ["Ge", 0.3503, 0.2817, 0.7833], ["Ge", 0.4678, 0.6922, 0.6534], ["O", 0.4761, 0.8717, 0.9652], ["O", 0.0035, 0.8135, 0.3273], ["Si", 0.1092, 0.1799, 0.4931], ["Si", 0.0565, 0.5204, 0.3275], ["O", 0.1653, 0.1636, 0.0372], ["Si", 0.2626, 0.9305, 0.2134], ["O", 0.2131, 0.829, 0.2813], ["O", 0.9577, 0.5067, 0.2409], ["Ge", 0.9473, 0.832, 0.4529], ["O", 0.7001, 0.7675, 0.978], ["O", 0.5827, 0.1802, 0.984], ["Si", 0.8901, 0.4091, 0.187], ["O", 0.6562, 0.5828, 0.0829], ["O", 0.0444, 0.1308, 0.2078], ["O", 0.2952, 0.3815, 0.4661], ["O", 0.1656, 0.9742, 0.1324], ["Si", 0.7705, 0.0041, 0.3542], ["Si", 0.2169, 0.6067, 0.6483], ["O", 0.8408, 0.9264, 0.4389], ["O", 0.6429, 0.5095, 0.4693], ["O", 0.1181, 0.7407, 0.9346], ["O", 0.6487, 0.2873, 0.4137], ["Si", 0.8108, 0.2589, 0.7559], ["Si", 0.8544, 0.0401, 0.0083], ["O", 0.6802, 0.716, 0.3612], ["O", 0.9687, 0.546, 0.6533], ["O", 0.672, 0.0728, 0.4091], ["O", 0.0108, 0.1788, 0.4044], ["O", 0.3785, 0.1517, 0.0842], ["O", 0.5587, 0.7937, 0.161], ["O", 0.2934, 0.2471, 0.2792], ["Si", 0.0903, 0.0783, 0.1001], ["O", 0.7984, 0.1503, 0.0537], ["O", 0.6954, 0.2257, 0.6953], ["O", 0.4834, 0.2387, 0.7553], ["O", 0.4804, 0.4054, 0.386], ["O", 0.114, 0.3022, 0.5386], ["O", 0.0482, 0.8844, 0.5407], ["O", 0.6928, 0.5826, 0.8812], ["O", 0.1221, 0.6605, 0.57], ["Si", 0.9517, 0.1741, 0.2873], ["Si", 0.9818, 0.4718, 0.9645], ["O", 0.1234, 0.632, 0.309], ["O", 0.5105, 0.6697, 0.9392], ["Si", 0.6385, 0.6523, 0.9734], ["O", 0.0712, 0.7505, 0.1401], ["Ge", 0.6785, 0.7943, 0.2429], ["O", 0.8636, 0.3633, 0.6988], ["O", 0.0314, 0.9883, 0.7748], ["O", 0.095, 0.412, 0.928], ["O", 0.5223, 0.5716, 0.7049], ["O", 0.3627, 0.8846, 0.1438], ["O", 0.5771, 0.196, 0.217], ["O", 0.229, 0.1429, 0.4483], ["O", 0.8514, 0.0889, 0.2943], ["O", 0.911, 0.2926, 0.2451], ["Si", 0.2201, 0.6728, 0.8894], ["Si", 0.0018, 0.6097, 0.5448], ["Si", 0.4621, 0.4893, 0.2853], ["Si", 0.4847, 0.8864, 0.0961], ["O", 0.5517, 0.3543, 0.5865], ["O", 0.9174, 0.4029, 0.0577], ["O", 0.7057, 0.9274, 0.2717], ["Ge", 0.5854, 0.6368, 0.4285], ["Si", 0.8037, 0.8077, 0.0506], ["O", 0.254, 0.5718, 0.9709], ["Ge", 0.5197, 0.1355, 0.1019], ["O", 0.8702, 0.9906, 0.6563], ["Ge", 0.6459, 0.5291, 0.7626], ["O", 0.9152, 0.7068, 0.5105], ["O", 0.335, 0.4729, 0.2515], ["O", 0.832, 0.0184, 0.8801], ["Ge", 0.5828, 0.1738, 0.3583], ["Si", 0.3202, 0.1395, 0.3548], ["O", 0.1878, 0.6251, 0.7731], ["Si", 0.0291, 0.7118, 0.0241], ["O", 0.2864, 0.2766, 0.6577], ["O", 0.7841, 0.2824, 0.8802], ["O", 0.7636, 0.5488, 0.6888], ["O", 0.6158, 0.3951, 0.7871], ["O", 0.8004, 0.9369, 0.0661], ["O", 0.9153, 0.7734, 0.9931], ["O", 0.4841, 0.6102, 0.3298], ["Si", 0.1043, 0.7556, 0.2658], ["O", 0.5366, 0.718, 0.5329], ["O", 0.3053, 0.0276, 0.2898], ["O", 0.4851, 0.7886, 0.7561], ["Si", 0.4492, 0.7743, 0.8832], ["O", 0.9104, 0.4958, 0.8545], ["Si", 0.9047, 0.0391, 0.7756], ["Ge", 0.2662, 0.3762, 0.328], ["O", 0.0824, 0.0989, 0.5907], ["O", 0.3195, 0.7553, 0.8797], ["O", 0.2132, 0.4781, 0.629], ["Si", 0.2838, 0.2124, 0.0112], ["O", 0.9056, 0.1685, 0.7551], ["O", 0.6663, 0.3701, 0.0391], ["O", 0.7917, 0.7517, 0.1694], ["O", 0.3316, 0.6651, 0.6203], ["Si", 0.6572, 0.4603, 0.1302]]}, "run_times": ["r²SCAN and HSE06 on the channel's crystal in our DFT code (8 atoms): 26 s on 16 vCPUs (Intel Xeon).", "melt, quench and vibrations of the glass with PET-MAD, 6 runs (120 atoms): 1,180 to 2,224 s each on 4 vCPUs (AMD EPYC, Intel Xeon).", "r²SCAN relaxation of the glass in our DFT code, 6 runs (120 atoms): 95 to 246 s each on 16 vCPUs (AMD EPYC, Intel Xeon).", "levels of the glass in our DFT code, once with HSE06 and twice with dielectric-dependent PBE0, 6 runs (120 atoms): 286 to 622 s each on 16 vCPUs (AMD EPYC).", "melt and quench of the insulator on the channel with PET-MAD, 10 runs (233 atoms): 927 to 1,444 s each on 16 vCPUs (AMD EPYC).", "r²SCAN relaxation of the stack in our DFT code, 10 runs (233 atoms): 106 to 284 s each on 16 vCPUs (AMD EPYC, Intel Xeon)."]}